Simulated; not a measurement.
{"material": "amorphous SiO₂/largely crystalline HfO₂ with an oxide layer of 75% Ge and 25% Nb", "family": "dipole layers between amorphous silica and largely crystalline hafnia", "design": {"dopant": "Nb", "codopant": "Ge", "share": 75}, "added_cations_1e14_per_cm2": {"Ge": 5.44, "Nb": 1.81}, "method": "Learned potentials made this structure. NEP89 quenched the two films, and PET-MAD relaxed them, and then, with every mass set to 25 u, melted the middle of the stack at 5000 K, held it at 3200 K for 4.5 ps, cooled it to 1400 K in 9 ps and then to 100 K, and relaxed it. r²SCAN at 500 eV (PAW, Γ point, dipole correction) then relaxed it for up to 12 steps, towards 0.12 eV/Å. Atoms tagged 0 stayed where the potentials put them, and those tagged 2 moved as one body. The undoped stacks' and crystalline oxides' values were calculated beforehand in the DFT code, with the same PAW files. A threshold shift is the vacuum step of a blank, which is the same stack with a layer of HfO₂, less this stack's.", "check_against_measurements": "This method missed its check: for six elements, differences between mean shifts were 0.32 V off, where 0.25 was allowed and predicting no change gives 0.44. That supports a large change's direction, and not its size. The other quantities are unchecked. No measured shift was compared for Ge. No measured shift was compared for Nb.", "limits": "There is no silicon channel, gate metal or fixed charge, and the layer was put at the interface by hand. The potentials have no explicit long-range electrostatics. PET-MAD's energies favour large dipoles more than r²SCAN's do, so it probably exaggerates differences between layers. The slab's free faces can set its gap. The melt's height is fixed by an assumed volume for each oxide, which the added thickness mostly repeats.", "note": "This is one small glass. Its step scatters from glass to glass by 0.6 to 1.2 V, depending on the layer, so only the mean of many is a prediction. A state's shares are as the DFT code divides it among the atoms, and another division would give other shares.", "zero_of_the_shifts": "The blank only adds HfO₂ to HfO₂, which should shift nothing, yet its vacuum step lies 0.26 ± 0.05 V from that of the stack with no layer, for an unknown cause. So the zero of these shifts is unsure by about that much, and those from the blank were mostly more negative than the measured ones. This layer's mean shift is negative from the blank and positive from the stack with no layer, so the calculation doesn't show which way it moves a threshold.", "threshold_shift_of_all_cells_V": {"mean": -0.084, "standard_error": 0.078, "cells": 128, "mean_from_the_stack_with_no_layer": 0.18}, "r2SCAN": {"vacuum_step_hafnia_less_silica_eV": -1.816, "slab_gap_eV": 3.567, "highest_filled_state_shares": {"O": 0.94, "Si": 0.0, "Hf": 0.06, "Ge": 0.0, "Nb": 0.0}, "lowest_empty_state_shares": {"O": 0.36, "Si": 0.01, "Hf": 0.06, "Ge": 0.03, "Nb": 0.54}, "threshold_shift_V": 0.465, "largest_force_left_eV_per_angstrom": 0.058, "dopants": {"Ge": {"effective_coordination_number": 3.95, "oxygen_bond_angstrom": 1.749, "share_of_its_oxygens_on_Si": 0.21, "share_of_its_oxygens_on_Hf": 0.42}, "Nb": {"effective_coordination_number": 4.97, "oxygen_bond_angstrom": 1.932, "share_of_its_oxygens_on_Si": 0.22, "share_of_its_oxygens_on_Hf": 0.56}}, "Si_O_Si_bridges": 45, "oxygens_on_one_Si": 6, "O_O_bonds": 0}, "structure_from_the_learned_potentials": {"cell_angstrom": [10.5, 10.5, 29.0], "elements": "O O O O Si O O Si O Si O Si O O O O O Si Si O O Si Si Si O Si O O O Si O O O Si Si O O O Si O Si O O Si O Si O O Si O O O O O Si O O O O O O Si O Si Si O O O Si O O Si O O Hf O O O O O Hf O Hf Hf O O O Hf Hf O Hf Hf O O Hf Hf O O O O O O O O O Hf O O Hf Hf O O O O O O O Hf O O O Hf Hf Hf O Hf Hf O O O Hf O O O Hf O O O Hf O Hf O Hf O O O Ge Nb Nb O O O Ge Ge O O O O O O O O Ge Ge Ge O O O O", "tags": "1110101011001110101010100111111101010000011100000000000110011100111100011122121222121121222221111111221212212122121121211121112222122112211121221111111111111111111111111", "positions_angstrom": [[2.452, 5.94, 11.42], [7.691, 8.137, 9.705], [9.769, 2.662, 11.823], [5.884, 2.443, 5.413], [9.999, 2.628, 10.235], [0.564, 1.267, 5.328], [10.276, 5.892, 11.401], [8.22, 1.629, 8.214], [7.596, 7.632, 12.434], [3.629, 5.357, 10.463], [4.979, 0.571, 7.179], [3.121, 4.092, 7.596], [6.471, 9.748, 11.446], [0.482, 9.098, 9.737], [0.952, 8.058, 12.106], [8.508, 2.124, 5.174], [0.839, 0.112, 12.036], [9.2, 8.319, 5.791], [1.398, 8.057, 8.9], [8.0, 7.351, 5.185], [5.787, 1.039, 9.684], [5.835, 0.018, 8.432], [7.717, 8.719, 11.237], [1.862, 1.843, 8.691], [3.276, 1.653, 5.545], [4.333, 7.756, 9.008], [8.566, 2.132, 9.674], [3.162, 4.923, 8.977], [10.467, 4.044, 9.635], [1.096, 6.451, 12.168], [8.832, 5.954, 9.123], [0.87, 6.535, 9.119], [7.012, 6.582, 7.462], [10.234, 5.618, 9.811], [3.934, 6.487, 6.083], [2.886, 8.288, 9.491], [9.583, 1.3, 7.41], [5.411, 6.386, 5.389], [4.66, 1.943, 6.363], [0.157, 7.94, 5.141], [6.974, 6.236, 5.86], [9.137, 9.454, 11.472], [3.092, 1.952, 9.78], [8.533, 2.182, 12.757], [1.915, 0.639, 7.599], [9.534, 1.0, 5.807], [1.792, 3.168, 7.728], [2.84, 7.321, 5.224], [8.152, 7.243, 8.422], [7.395, 0.229, 8.025], [2.162, 9.77, 5.338], [4.149, 7.168, 7.525], [7.429, 4.682, 5.542], [3.195, 5.057, 6.308], [1.643, 8.293, 5.721], [4.757, 1.426, 11.886], [4.706, 6.577, 10.111], [9.048, 9.944, 5.54], [7.467, 2.858, 7.455], [2.224, 8.337, 18.255], [4.113, 3.963, 11.184], [6.104, 0.818, 11.254], [4.41, 3.12, 7.452], [1.981, 0.748, 5.954], [3.601, 2.402, 11.28], [0.605, 1.615, 9.673], [5.335, 9.035, 8.845], [2.464, 2.173, 12.436], [7.337, 3.072, 5.847], [9.196, 7.953, 7.394], [1.437, 8.235, 7.318], [0.245, 9.294, 11.341], [0.608, 0.67, 20.045], [9.375, 3.465, 18.233], [2.225, 0.6, 23.431], [0.473, 6.999, 23.855], [1.665, 0.895, 14.841], [2.229, 9.847, 21.846], [5.783, 3.825, 18.05], [5.726, 9.854, 21.843], [9.224, 0.601, 23.429], [5.726, 7.327, 22.044], [7.325, 7.46, 18.502], [5.725, 0.604, 23.427], [7.484, 3.476, 20.125], [5.894, 9.046, 17.755], [5.725, 2.077, 22.037], [9.348, 9.85, 19.792], [7.476, 8.441, 22.327], [7.476, 4.558, 23.8], [5.725, 5.853, 23.432], [0.477, 3.186, 22.329], [3.977, 4.558, 23.803], [9.128, 1.179, 13.932], [2.131, 4.653, 19.661], [0.441, 7.583, 17.771], [1.703, 0.489, 17.779], [3.954, 8.583, 20.106], [5.162, 10.429, 15.219], [0.402, 5.923, 19.261], [0.476, 4.556, 23.8], [9.226, 7.322, 22.034], [0.398, 6.189, 16.431], [7.479, 7.001, 23.854], [0.458, 8.64, 20.161], [7.476, 3.191, 22.326], [2.226, 7.319, 22.04], [7.319, 8.632, 15.328], [3.974, 8.439, 22.33], [9.322, 4.744, 19.742], [7.476, 9.809, 23.802], [0.474, 9.806, 23.797], [7.433, 0.912, 16.538], [2.226, 2.07, 22.039], [3.774, 0.621, 19.735], [4.004, 4.013, 20.194], [3.973, 6.999, 23.859], [7.475, 2.348, 18.201], [9.227, 2.072, 22.039], [6.32, 1.129, 19.119], [3.025, 5.757, 18.207], [0.404, 2.019, 18.565], [3.975, 3.19, 22.328], [5.847, 4.825, 19.763], [7.499, 6.102, 17.097], [2.226, 9.913, 19.654], [2.225, 5.85, 23.432], [5.725, 4.605, 21.845], [3.975, 1.75, 23.855], [3.977, 9.808, 23.804], [4.02, 7.494, 17.768], [7.474, 1.751, 23.852], [9.223, 9.85, 21.844], [4.854, 5.957, 16.536], [5.436, 10.075, 19.778], [9.226, 4.599, 21.842], [0.475, 1.748, 23.858], [2.499, 4.475, 15.472], [3.715, 4.189, 16.922], [2.126, 3.294, 18.159], [9.225, 5.852, 23.426], [0.393, 9.01, 16.261], [0.476, 8.436, 22.326], [2.228, 4.598, 21.847], [5.119, 3.644, 15.585], [8.99, 1.039, 18.832], [0.924, 0.127, 16.224], [9.037, 2.537, 15.321], [6.433, 4.953, 15.926], [9.134, 8.414, 18.262], [8.059, 3.337, 13.782], [10.365, 3.783, 15.084], [2.059, 0.62, 13.163], [6.528, 9.978, 16.207], [5.474, 6.683, 19.03], [3.562, 8.342, 15.995], [7.422, 8.937, 20.153], [0.495, 3.428, 20.227], [5.084, 7.97, 13.64], [6.85, 5.926, 14.385], [7.782, 6.042, 19.839], [10.228, 1.456, 16.529], [4.153, 9.124, 14.571], [0.955, 5.152, 15.178], [6.75, 7.617, 13.961], [3.177, 9.78, 13.29], [1.036, 6.003, 13.689], [7.709, 3.448, 16.339], [7.326, 1.616, 11.895]]}, "structure_after_r2SCAN": {"cell_angstrom": [10.5, 10.5, 29.0], "elements": "O O O O Si O O Si O Si O Si O O O O O Si Si O O Si Si Si O Si O O O Si O O O Si Si O O O Si O Si O O Si O Si O O Si O O O O O Si O O O O O O Si O Si Si O O O Si O O Si O O Hf O O O O O Hf O Hf Hf O O O Hf Hf O Hf Hf O O Hf Hf O O O O O O O O O Hf O O Hf Hf O O O O O O O Hf O O O Hf Hf Hf O Hf Hf O O O Hf O O O Hf O O O Hf O Hf O Hf O O O Ge Nb Nb O O O Ge Ge O O O O O O O O Ge Ge Ge O O O O", "tags": "1110101011001110101010100111111101010000011100000000000110011100111100011122121222121121222221111111221212212122121121211121112222122112211121221111111111111111111111111", "positions_angstrom": [[2.461, 5.973, 11.414], [7.689, 8.148, 9.696], [9.771, 2.698, 11.803], [5.884, 2.443, 5.413], [10.0, 2.667, 10.216], [0.564, 1.267, 5.328], [10.292, 5.899, 11.444], [8.22, 1.629, 8.214], [7.648, 7.744, 12.446], [3.624, 5.386, 10.442], [4.979, 0.571, 7.179], [3.121, 4.092, 7.596], [6.459, 9.781, 11.412], [0.51, 9.239, 9.668], [0.952, 8.139, 11.972], [8.508, 2.124, 5.174], [0.801, 0.198, 12.036], [9.2, 8.319, 5.791], [1.4, 8.126, 8.902], [8.0, 7.351, 5.185], [5.786, 1.066, 9.667], [5.835, 0.018, 8.432], [7.727, 8.781, 11.201], [1.862, 1.843, 8.691], [3.276, 1.653, 5.545], [4.33, 7.775, 8.999], [8.566, 2.157, 9.666], [3.13, 4.944, 8.966], [10.48, 4.086, 9.635], [1.116, 6.545, 12.134], [8.833, 5.973, 9.148], [0.852, 6.624, 9.191], [7.012, 6.582, 7.462], [10.235, 5.657, 9.846], [3.934, 6.487, 6.083], [2.896, 8.338, 9.482], [9.583, 1.3, 7.41], [5.411, 6.386, 5.389], [4.66, 1.943, 6.363], [0.157, 7.94, 5.141], [6.974, 6.236, 5.86], [9.132, 9.553, 11.384], [3.1, 1.956, 9.765], [8.541, 2.216, 12.737], [1.915, 0.639, 7.599], [9.534, 1.0, 5.807], [1.792, 3.168, 7.728], [2.84, 7.321, 5.224], [8.152, 7.243, 8.422], [7.395, 0.229, 8.025], [2.162, 9.77, 5.338], [4.149, 7.168, 7.525], [7.429, 4.682, 5.542], [3.195, 5.057, 6.308], [1.643, 8.293, 5.721], [4.754, 1.469, 11.869], [4.703, 6.596, 10.093], [9.048, 9.944, 5.54], [7.467, 2.858, 7.455], [2.231, 8.637, 18.262], [4.13, 3.996, 11.145], [6.097, 0.852, 11.238], [4.41, 3.12, 7.452], [1.981, 0.748, 5.954], [3.608, 2.448, 11.249], [0.602, 1.644, 9.669], [5.348, 9.035, 8.836], [2.448, 2.272, 12.382], [7.337, 3.072, 5.847], [9.196, 7.953, 7.394], [1.437, 8.235, 7.318], [0.241, 9.403, 11.27], [0.621, 1.003, 20.031], [9.366, 3.789, 18.228], [2.233, 0.976, 23.432], [0.481, 7.374, 23.856], [1.685, 1.096, 14.805], [2.237, 10.222, 21.847], [5.836, 4.15, 18.051], [5.734, 10.23, 21.844], [9.232, 0.977, 23.43], [5.734, 7.703, 22.045], [7.337, 7.773, 18.49], [5.733, 0.98, 23.428], [7.497, 3.811, 20.131], [5.925, 9.348, 17.716], [5.733, 2.453, 22.038], [9.356, 10.167, 19.79], [7.485, 8.816, 22.328], [7.484, 4.934, 23.801], [5.733, 6.229, 23.433], [0.485, 3.562, 22.33], [3.985, 4.933, 23.804], [9.157, 1.313, 13.967], [2.13, 4.969, 19.662], [0.454, 7.877, 17.768], [1.694, 0.796, 17.757], [3.959, 8.923, 20.132], [5.174, 10.682, 15.161], [0.402, 6.239, 19.252], [0.484, 4.932, 23.801], [9.234, 7.698, 22.035], [0.367, 6.481, 16.42], [7.487, 7.376, 23.855], [0.471, 8.982, 20.174], [7.484, 3.566, 22.327], [2.234, 7.695, 22.042], [7.366, 8.92, 15.276], [3.982, 8.814, 22.332], [9.324, 5.068, 19.74], [7.484, 10.184, 23.803], [0.482, 10.182, 23.798], [7.423, 1.19, 16.534], [2.234, 2.445, 22.04], [3.801, 0.928, 19.657], [4.018, 4.344, 20.188], [3.982, 7.375, 23.86], [7.489, 2.648, 18.206], [9.235, 2.448, 22.04], [6.375, 1.444, 19.188], [2.99, 6.065, 18.2], [0.404, 2.338, 18.55], [3.983, 3.566, 22.329], [5.866, 5.156, 19.76], [7.476, 6.387, 17.118], [2.242, 10.245, 19.636], [2.233, 6.226, 23.433], [5.733, 4.981, 21.846], [3.983, 2.125, 23.856], [3.985, 10.184, 23.805], [4.013, 7.779, 17.753], [7.483, 2.127, 23.853], [9.231, 10.226, 21.845], [4.817, 6.229, 16.533], [5.459, 10.379, 19.764], [9.235, 4.975, 21.844], [0.484, 2.123, 23.859], [2.404, 4.684, 15.52], [3.675, 4.474, 16.915], [2.123, 3.594, 18.19], [9.233, 6.228, 23.427], [0.382, 9.303, 16.278], [0.485, 8.812, 22.327], [2.236, 4.974, 21.848], [5.088, 3.903, 15.617], [9.008, 1.348, 18.816], [0.911, 0.418, 16.21], [9.0, 2.78, 15.268], [6.411, 5.207, 15.974], [9.151, 8.704, 18.282], [8.03, 3.425, 13.694], [10.261, 4.105, 15.021], [2.025, 0.742, 13.133], [6.542, 10.249, 16.156], [5.472, 7.008, 19.022], [3.569, 8.619, 15.985], [7.43, 9.26, 20.156], [0.485, 3.762, 20.227], [5.129, 8.188, 13.644], [6.874, 6.158, 14.438], [7.785, 6.372, 19.841], [10.242, 1.772, 16.487], [4.175, 9.349, 14.541], [0.897, 5.424, 15.174], [6.795, 7.838, 13.962], [3.156, 9.917, 13.258], [1.107, 6.268, 13.699], [7.701, 3.704, 16.303], [7.328, 1.616, 11.907]]}, "run_times": ["melt and quench of 2 cells with the learned potential PET-MAD, 64 runs (169 atoms): 3,325 to 6,371 s each on 4 vCPUs (AMD EPYC, Intel Xeon).", "r²SCAN relaxation, 128 runs (169 atoms): 109 to 1,990 s each on 16 vCPUs (AMD EPYC, Intel Xeon).", "HSE06 single point, 4 runs (169 atoms): 419 to 728 s each on 16 vCPUs (AMD EPYC, Intel Xeon)."]}